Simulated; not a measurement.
{"material": "amorphous SiO₂/largely crystalline HfO₂ with an oxide layer of 50% La and 50% Mg", "family": "dipole layers between amorphous silica and largely crystalline hafnia", "design": {"dopant": "La", "codopant": "Mg", "share": 50}, "added_cations_1e14_per_cm2": {"La": 3.63, "Mg": 3.63}, "method": "Learned potentials made this structure. NEP89 quenched the two films, and PET-MAD relaxed them, and then, with every mass set to 25 u, melted the middle of the stack at 5000 K, held it at 3200 K for 4.5 ps, cooled it to 1400 K in 9 ps and then to 100 K, and relaxed it. r²SCAN at 500 eV (PAW, Γ point, dipole correction) then relaxed it for up to 12 steps, towards 0.12 eV/Å. Atoms tagged 0 stayed where the potentials put them, and those tagged 2 moved as one body. The undoped stacks' and crystalline oxides' values were calculated beforehand in the DFT code, with the same PAW files. A threshold shift is the vacuum step of a blank, which is the same stack with a layer of HfO₂, less this stack's.", "check_against_measurements": "This method missed its check: for six elements, differences between mean shifts were 0.32 V off, where 0.25 was allowed and predicting no change gives 0.44. That supports a large change's direction, and not its size. The other quantities are unchecked.", "limits": "There is no silicon channel, gate metal or fixed charge, and the layer was put at the interface by hand. The potentials have no explicit long-range electrostatics. PET-MAD's energies favour large dipoles more than r²SCAN's do, so it probably exaggerates differences between layers. The slab's free faces can set its gap. The melt's height is fixed by an assumed volume for each oxide, which the added thickness mostly repeats.", "note": "This is one small glass. Its step scatters from glass to glass by 0.6 to 1.2 V, depending on the layer, so only the mean of many is a prediction. A state's shares are as the DFT code divides it among the atoms, and another division would give other shares.", "zero_of_the_shifts": "The blank only adds HfO₂ to HfO₂, which should shift nothing, yet its vacuum step lies 0.26 ± 0.05 V from that of the stack with no layer, for an unknown cause. So the zero of these shifts is unsure by about that much, and those from the blank were mostly more negative than the measured ones.", "threshold_shift_of_all_cells_V": {"mean": -0.512, "standard_error": 0.077, "cells": 128, "mean_from_the_stack_with_no_layer": -0.247}, "r2SCAN": {"vacuum_step_hafnia_less_silica_eV": -0.957, "slab_gap_eV": 4.132, "highest_filled_state_shares": {"O": 0.93, "Si": 0.01, "Hf": 0.02, "La": 0.02, "Mg": 0.01}, "lowest_empty_state_shares": {"O": 0.4, "Si": 0.0, "Hf": 0.6, "La": 0.0, "Mg": 0.0}, "threshold_shift_V": -0.188, "largest_force_left_eV_per_angstrom": 0.044, "dopants": {"La": {"effective_coordination_number": 4.87, "oxygen_bond_angstrom": 2.406, "share_of_its_oxygens_on_Si": 0.55, "share_of_its_oxygens_on_Hf": 0.55}, "Mg": {"effective_coordination_number": 4.63, "oxygen_bond_angstrom": 2.077, "share_of_its_oxygens_on_Si": 0.47, "share_of_its_oxygens_on_Hf": 0.59}}, "Si_O_Si_bridges": 42, "oxygens_on_one_Si": 12, "O_O_bonds": 0}, "structure_from_the_learned_potentials": {"cell_angstrom": [10.5, 10.5, 29.0], "elements": "O O O O O O O O O Si O O Si Si O Si Si Si O O O O O O O Si O O O O O Si O O O O O O O O O O Si Si Si O Si O O O Si O O O Si Si O O Si Si Si O Si O Si Si O O Si O Si Si O Hf O O Hf Hf Hf O O Hf Hf O O O O Hf O O O O Hf Hf Hf Hf Hf O O O O Hf Hf O O O Hf O Hf O O O Hf Hf O O Hf O O Hf O Hf O O O Hf Hf O O O O O O Hf O O O O O O O O O O La Mg O O La Mg O O O Mg La O La O O Mg O O", "tags": "011011101101010001010010001001110010000111001101111111010001000001001111211122121221111211221111112221122222122211212222221212211111221222121111111111111111111111", "positions_angstrom": [[2.528, 2.356, 8.016], [1.27, 7.026, 11.235], [9.201, 0.138, 10.757], [9.384, 2.866, 5.743], [0.918, 3.854, 12.268], [1.49, 1.388, 12.739], [3.474, 6.386, 15.313], [5.701, 1.542, 8.401], [5.098, 1.929, 11.038], [1.933, 8.085, 10.182], [9.777, 0.232, 6.013], [9.352, 5.339, 10.101], [1.121, 2.605, 8.79], [8.332, 1.379, 11.224], [4.651, 5.591, 5.473], [5.046, 5.304, 8.628], [5.757, 1.38, 6.788], [9.849, 9.4, 9.993], [10.267, 6.33, 7.829], [7.737, 9.236, 16.297], [6.161, 8.542, 8.131], [0.676, 4.146, 8.633], [2.854, 5.899, 12.867], [8.3, 8.687, 6.461], [2.06, 7.514, 8.614], [2.782, 2.344, 6.397], [4.699, 10.273, 12.565], [6.246, 7.569, 5.688], [6.214, 5.723, 7.596], [9.303, 8.027, 10.622], [0.962, 9.382, 10.108], [8.583, 6.588, 10.847], [2.756, 3.814, 5.709], [6.211, 10.37, 6.314], [7.527, 2.265, 10.112], [10.495, 1.789, 7.949], [9.468, 9.701, 8.467], [2.093, 6.323, 6.304], [4.251, 1.66, 6.175], [3.283, 8.604, 10.93], [1.16, 2.096, 10.296], [5.806, 8.729, 10.79], [6.706, 8.83, 6.634], [8.045, 3.649, 6.33], [4.593, 8.775, 11.876], [7.198, 0.813, 12.218], [3.29, 5.213, 6.292], [1.854, 8.248, 13.688], [9.452, 2.34, 11.899], [4.78, 6.648, 9.491], [5.631, 1.118, 12.397], [5.515, 4.003, 9.503], [0.326, 6.201, 13.759], [4.745, 7.682, 13.083], [1.117, 7.121, 7.343], [8.476, 10.251, 15.167], [1.428, 1.684, 5.749], [7.371, 4.934, 5.501], [9.78, 4.975, 8.595], [0.598, 2.344, 11.812], [6.162, 5.963, 5.99], [6.855, 2.518, 6.353], [9.676, 9.382, 6.897], [8.59, 4.231, 7.77], [10.389, 1.69, 6.317], [6.027, 7.722, 9.539], [3.717, 4.89, 7.822], [0.492, 8.458, 6.651], [1.491, 6.901, 12.862], [7.251, 6.764, 9.938], [5.952, 2.449, 9.717], [4.13, 6.342, 13.841], [3.496, 9.249, 23.527], [6.997, 4.422, 17.688], [0.594, 3.525, 16.369], [1.588, 5.803, 17.616], [1.747, 2.848, 23.096], [1.747, 8.097, 23.094], [10.413, 4.498, 17.88], [6.999, 6.808, 23.463], [5.428, 2.124, 13.639], [3.496, 5.433, 21.996], [5.247, 8.096, 23.095], [8.593, 3.661, 14.291], [5.926, 3.099, 16.318], [0.215, 3.079, 19.293], [7.007, 5.555, 19.823], [0.0, 0.184, 21.996], [6.722, 7.977, 19.058], [8.714, 5.717, 17.791], [10.495, 3.999, 23.52], [5.246, 9.564, 21.707], [1.727, 1.655, 19.397], [5.196, 1.648, 19.371], [5.155, 6.646, 19.32], [0.083, 9.467, 17.439], [6.647, 3.861, 14.593], [5.496, 0.251, 17.898], [10.498, 6.809, 23.463], [3.498, 1.559, 23.469], [1.748, 4.312, 21.705], [7.34, 9.694, 18.233], [3.305, 9.809, 17.727], [8.749, 9.567, 21.703], [1.749, 1.586, 21.515], [8.75, 6.838, 21.509], [8.747, 2.846, 23.089], [10.498, 9.251, 23.52], [8.84, 1.849, 19.32], [6.994, 3.997, 23.516], [5.244, 1.584, 21.509], [6.998, 1.557, 23.46], [8.596, 6.882, 19.417], [1.869, 6.893, 19.309], [5.247, 6.835, 21.511], [10.044, 0.262, 15.585], [5.245, 2.847, 23.09], [8.746, 4.316, 21.701], [8.752, 1.588, 21.507], [10.496, 5.432, 21.994], [1.75, 6.834, 21.511], [6.997, 0.181, 21.994], [10.498, 0.603, 19.93], [3.497, 4.0, 23.522], [1.336, 8.707, 18.857], [6.996, 5.433, 21.994], [3.497, 0.182, 22.0], [10.498, 5.946, 19.777], [7.079, 5.37, 15.774], [5.194, 5.319, 17.864], [6.753, 2.874, 19.115], [3.448, 0.317, 19.795], [1.75, 9.561, 21.703], [8.748, 8.099, 23.091], [7.126, 0.441, 19.898], [3.497, 6.808, 23.466], [10.497, 1.558, 23.466], [5.244, 4.314, 21.7], [3.439, 5.708, 19.936], [6.998, 9.249, 23.52], [8.743, 3.166, 17.587], [3.827, 7.963, 18.55], [8.91, 0.503, 17.909], [10.262, 7.858, 16.244], [3.273, 4.164, 16.711], [5.64, 1.129, 15.86], [8.556, 9.248, 13.921], [9.139, 8.625, 18.701], [3.235, 3.407, 12.882], [1.615, 7.273, 15.617], [7.602, 1.118, 15.258], [3.022, 2.877, 14.9], [1.635, 0.618, 17.71], [9.743, 4.637, 12.971], [8.637, 7.166, 14.808], [3.934, 0.118, 15.938], [2.04, 0.097, 14.634], [8.451, 6.113, 12.371], [1.988, 9.015, 16.414], [9.4, 2.376, 15.788], [3.534, 2.68, 18.745], [5.134, 5.04, 13.692]]}, "structure_after_r2SCAN": {"cell_angstrom": [10.5, 10.5, 29.0], "elements": "O O O O O O O O O Si O O Si Si O Si Si Si O O O O O O O Si O O O O O Si O O O O O O O O O O Si Si Si O Si O O O Si O O O Si Si O O Si Si Si O Si O Si Si O O Si O Si Si O Hf O O Hf Hf Hf O O Hf Hf O O O O Hf O O O O Hf Hf Hf Hf Hf O O O O Hf Hf O O O Hf O Hf O O O Hf Hf O O Hf O O Hf O Hf O O O Hf Hf O O O O O O Hf O O O O O O O O O O La Mg O O La Mg O O O Mg La O La O O Mg O O", "tags": "011011101101010001010010001001110010000111001101111111010001000001001111211122121221111211221111112221122222122211212222221212211111221222121111111111111111111111", "positions_angstrom": [[2.528, 2.356, 8.016], [1.291, 7.108, 11.2], [9.222, 0.176, 10.736], [9.384, 2.866, 5.743], [0.913, 4.035, 12.124], [1.549, 1.634, 12.724], [3.606, 6.628, 15.18], [5.701, 1.542, 8.401], [5.104, 1.995, 10.987], [1.952, 8.15, 10.143], [9.777, 0.232, 6.013], [9.338, 5.362, 10.09], [1.121, 2.605, 8.79], [8.358, 1.413, 11.205], [4.651, 5.591, 5.473], [5.046, 5.304, 8.628], [5.757, 1.38, 6.788], [9.875, 9.441, 9.987], [10.267, 6.33, 7.829], [7.855, 9.578, 16.1], [6.161, 8.542, 8.131], [0.676, 4.146, 8.633], [2.935, 6.052, 12.771], [8.3, 8.687, 6.461], [2.06, 7.514, 8.614], [2.782, 2.344, 6.397], [4.666, 10.399, 12.494], [6.246, 7.569, 5.688], [6.214, 5.723, 7.596], [9.348, 8.057, 10.586], [0.989, 9.452, 10.068], [8.607, 6.638, 10.826], [2.756, 3.814, 5.709], [6.211, 10.37, 6.314], [7.564, 2.299, 10.075], [10.495, 1.789, 7.949], [9.468, 9.701, 8.467], [2.093, 6.323, 6.304], [4.251, 1.66, 6.175], [3.315, 8.691, 10.844], [1.153, 2.122, 10.294], [5.828, 8.838, 10.714], [6.706, 8.83, 6.634], [8.045, 3.649, 6.33], [4.616, 8.908, 11.786], [7.183, 0.843, 12.148], [3.29, 5.213, 6.292], [1.975, 8.418, 13.553], [9.464, 2.373, 11.894], [4.796, 6.648, 9.505], [5.641, 1.218, 12.35], [5.545, 4.019, 9.484], [0.431, 6.39, 13.751], [4.843, 7.835, 12.982], [1.117, 7.121, 7.343], [8.597, 10.58, 14.962], [1.428, 1.684, 5.749], [7.371, 4.934, 5.501], [9.78, 4.975, 8.595], [0.593, 2.501, 11.781], [6.162, 5.963, 5.99], [6.855, 2.518, 6.353], [9.676, 9.382, 6.897], [8.59, 4.231, 7.77], [10.389, 1.69, 6.317], [6.031, 7.743, 9.538], [3.717, 4.89, 7.822], [0.492, 8.458, 6.651], [1.577, 7.042, 12.813], [7.258, 6.805, 9.951], [5.991, 2.472, 9.688], [4.234, 6.496, 13.711], [3.604, 9.701, 23.271], [7.101, 4.832, 17.473], [0.715, 3.921, 16.189], [1.677, 6.255, 17.358], [1.855, 3.3, 22.841], [1.855, 8.549, 22.838], [10.512, 4.924, 17.656], [7.107, 7.26, 23.207], [5.475, 2.261, 13.559], [3.604, 5.885, 21.74], [5.355, 8.548, 22.839], [8.718, 3.875, 14.202], [6.043, 3.424, 16.162], [0.351, 3.506, 19.064], [7.126, 5.982, 19.569], [0.108, 0.635, 21.74], [6.828, 8.387, 18.789], [8.81, 6.168, 17.505], [10.603, 4.451, 23.264], [5.354, 10.015, 21.451], [1.836, 2.067, 19.148], [5.311, 2.071, 19.126], [5.264, 7.061, 19.072], [0.191, 9.886, 17.274], [6.775, 4.104, 14.428], [5.601, 0.664, 17.665], [10.606, 7.261, 23.207], [3.606, 2.011, 23.213], [1.856, 4.764, 21.449], [7.439, 10.119, 18.003], [3.427, 10.198, 17.523], [8.857, 10.019, 21.447], [1.857, 2.038, 21.259], [8.858, 7.29, 21.253], [8.855, 3.298, 22.834], [10.606, 9.702, 23.265], [8.946, 2.278, 19.087], [7.102, 4.449, 23.26], [5.352, 2.036, 21.253], [7.106, 2.009, 23.204], [8.703, 7.314, 19.153], [1.982, 7.321, 19.078], [5.355, 7.287, 21.255], [10.158, 0.587, 15.399], [5.353, 3.299, 22.834], [8.854, 4.768, 21.446], [8.86, 2.039, 21.251], [10.604, 5.884, 21.739], [1.858, 7.286, 21.256], [7.105, 0.633, 21.738], [10.6, 1.022, 19.664], [3.605, 4.452, 23.266], [1.438, 9.133, 18.709], [7.104, 5.884, 21.739], [3.605, 0.634, 21.744], [10.598, 6.361, 19.52], [7.174, 5.674, 15.52], [5.314, 5.743, 17.621], [6.859, 3.301, 18.91], [3.566, 0.741, 19.555], [1.858, 10.013, 21.447], [8.856, 8.551, 22.835], [7.231, 0.872, 19.653], [3.605, 7.259, 23.211], [10.605, 2.01, 23.21], [5.352, 4.766, 21.444], [3.548, 6.12, 19.683], [7.106, 9.7, 23.264], [8.856, 3.604, 17.41], [3.92, 8.364, 18.336], [8.994, 0.957, 17.653], [10.369, 8.248, 16.118], [3.373, 4.53, 16.526], [5.71, 1.465, 15.621], [8.718, 9.556, 13.737], [9.232, 9.092, 18.532], [3.298, 3.58, 12.712], [1.717, 7.518, 15.591], [7.696, 1.426, 15.046], [3.172, 3.225, 14.741], [1.754, 1.002, 17.474], [9.861, 4.872, 12.974], [8.745, 7.493, 14.722], [4.058, 0.386, 15.717], [2.188, 0.189, 14.403], [8.497, 6.24, 12.369], [2.112, 9.309, 16.28], [9.543, 2.671, 15.663], [3.637, 3.089, 18.525], [5.227, 5.208, 13.507]]}, "run_times": ["melt and quench of 2 cells with the learned potential PET-MAD, 64 runs (162 atoms): 2,331 to 4,431 s each on 4 vCPUs (AMD EPYC, Intel Xeon).", "r²SCAN relaxation, 128 runs (162 atoms): 132 to 919 s each on 16 vCPUs (AMD EPYC, Intel Xeon).", "HSE06 single point, 4 runs (162 atoms): 407 to 680 s each on 16 vCPUs (AMD EPYC, Intel Xeon)."]}